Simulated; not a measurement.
{"formula": "Ni2MnTi3(PO4)6", "space_group": "R3", "property": "electric field gradients and quadrupole couplings", "method": {"name": "r²SCAN+U (U = 2.4 eV on Ni, 1.7 eV on Mn and 1.4 eV on Ti)", "program": "our DFT code", "known_error": "In our tests on 74 crystals, none a known magnet or with a U, 83 quadrupole couplings lay typically 10% from the measured ones, but small ones can be far off, and in four salts with nearly degenerate d orbitals Fe's Mössbauer splittings were mostly 1.6 to 3 times too large."}, "notes": ["The gradients are for atoms at rest. Vzz is the tensor's principal value of largest size. A coupling is the size of eQVzz/h, for the isotope's tabulated quadrupole moment Q (Stone, IAEA, INDC(NDS)-0833, 2021). A site's number counts its element's sites in the structure's order.", "The gradients are those of the magnetic state, whose order, uneven filling of the orbitals or slight distortion can give a site a gradient or an asymmetry that the structure's symmetry forbids. Where it makes a site's atoms differ, the largest is given. An NQR line leaves out the hyperfine field of that order, which would split it.", "The remaining notes are on the crystal's structure and ground state.", "In our tests on oxides, the gap in r²SCAN with a U missed measured ones by 0.5 eV on average, and was about as often too wide as too narrow.", "r²SCAN+U can choose the wrong magnetic order, or give one to a crystal that really has none."], "caution": "Some of these results are doubtful; see the notes after them.", "structure": {"cell": {"a": 8.594, "c": 20.383}, "sites": [["Ni", "3a", 0, 0, 0.0004], ["Ni", "3a", 0, 0, 0.4994], ["Mn", "3a", 0, 0, 0.1422], ["Ti", "3a", 0, 0, 0.3519], ["Ti", "3a", 0, 0, 0.6438], ["Ti", "3a", 0, 0, 0.8553], ["P", "9b", 0.0334, 0.365, 0.9129], ["P", "9b", 0.0413, 0.672, 0.4145], ["O", "9b", 0.0047, 0.1909, 0.306], ["O", "9b", 0.0011, 0.8092, 0.8098], ["O", "9b", 0.0171, 0.1787, 0.9246], ["O", "9b", 0.0173, 0.8381, 0.4234], ["O", "9b", 0.1193, 0.4499, 0.8498], ["O", "9b", 0.1622, 0.6932, 0.7336], ["O", "9b", 0.1679, 0.7038, 0.3566], ["O", "9b", 0.1618, 0.4946, 0.244]], "relaxed_in": "r²SCAN+U (U = 2.4 eV on Ni, 1.7 eV on Mn and 1.4 eV on Ti)", "starting_structure": "a calculated one from the Materials Project"}, "values": {"sites": {"Ni1": {"Vzz_1e21_V_per_m2": 0.101, "asymmetry": 0.0, "isotope": "61Ni", "quadrupole_coupling_size_MHz": 0.397, "highest_NQR_line_MHz": 0.199}, "Ni2": {"Vzz_1e21_V_per_m2": 0.138, "asymmetry": 0.0, "isotope": "61Ni", "quadrupole_coupling_size_MHz": 0.539, "highest_NQR_line_MHz": 0.269}, "Mn": {"Vzz_1e21_V_per_m2": 3.12, "asymmetry": 0.0, "Vzz_axis": "along c", "isotope": "55Mn", "quadrupole_coupling_size_MHz": 24.9, "highest_NQR_line_MHz": 7.47}, "Ti1": {"Vzz_1e21_V_per_m2": 0.097, "asymmetry": 0.0, "isotope": "49Ti", "quadrupole_coupling_size_MHz": 0.577, "highest_NQR_line_MHz": 0.124}, "Ti2": {"Vzz_1e21_V_per_m2": 0.57, "asymmetry": 0.0, "isotope": "49Ti", "quadrupole_coupling_size_MHz": 3.39, "highest_NQR_line_MHz": 0.727}, "Ti3": {"Vzz_1e21_V_per_m2": 0.56, "asymmetry": 0.0, "isotope": "49Ti", "quadrupole_coupling_size_MHz": 3.33, "highest_NQR_line_MHz": 0.713}, "P1": {"Vzz_1e21_V_per_m2": -3.51, "asymmetry": 0.29}, "P2": {"Vzz_1e21_V_per_m2": -2.57, "asymmetry": 0.76}, "O1": {"Vzz_1e21_V_per_m2": 10.0, "asymmetry": 0.04, "isotope": "17O", "quadrupole_coupling_size_MHz": 6.2, "highest_NQR_line_MHz": 1.86}, "O2": {"Vzz_1e21_V_per_m2": 10.1, "asymmetry": 0.09, "isotope": "17O", "quadrupole_coupling_size_MHz": 6.24, "highest_NQR_line_MHz": 1.87}, "O3": {"Vzz_1e21_V_per_m2": 9.47, "asymmetry": 0.73, "isotope": "17O", "quadrupole_coupling_size_MHz": 5.86, "highest_NQR_line_MHz": 1.62}, "O4": {"Vzz_1e21_V_per_m2": 9.6, "asymmetry": 0.82, "isotope": "17O", "quadrupole_coupling_size_MHz": 5.94, "highest_NQR_line_MHz": 1.62}, "O5": {"Vzz_1e21_V_per_m2": 8.48, "asymmetry": 0.21, "isotope": "17O", "quadrupole_coupling_size_MHz": 5.25, "highest_NQR_line_MHz": 1.56}, "O6": {"Vzz_1e21_V_per_m2": 10.5, "asymmetry": 0.37, "isotope": "17O", "quadrupole_coupling_size_MHz": 6.51, "highest_NQR_line_MHz": 1.9}, "O7": {"Vzz_1e21_V_per_m2": 9.47, "asymmetry": 0.05, "isotope": "17O", "quadrupole_coupling_size_MHz": 5.86, "highest_NQR_line_MHz": 1.76}, "O8": {"Vzz_1e21_V_per_m2": 9.7, "asymmetry": 0.64, "isotope": "17O", "quadrupole_coupling_size_MHz": 6.0, "highest_NQR_line_MHz": 1.69}}}, "ground_state": {"method": "r²SCAN+U", "program": "our DFT code", "energy_above_hull_meV_per_atom": 36, "magnetic_order": "antiferromagnetic"}, "notes_on_the_results": {"notes": ["By Löwdin's projections, Mn's d orbitals hold 5.21 electrons, and dxy + dx²−y² − (dxz + dyz)/2 − dz² is +0.01, with z along the axis of Vzz. These counts move charge from anions to cations, so they compare only between sites with like neighbours, and to about 0.03 electron. A positive imbalance makes Vzz more positive, but uneven p orbitals, which aren't counted, often outweigh it.", "The gradient at Ni1 and Ni2 is less sure than the known error says. In our repeats of gradients over 0.3 × 10²¹ V/m² that passed our other checks, our DFT code's and VASP's sizes differed by over a quarter at 17 of 48 sites of Ni and 12 of 44 of Ir, against 4% of all others.", "Where the asymmetry is near 1, Vzz's sign and axis say little."]}, "run_times": {"this_property": ["Our DFT code, r²SCAN+U single point with electric field gradients (72 atoms, 49 k-points, spin-polarised): 2.3 min on 16 vCPUs (AMD EPYC).", "Our DFT code, r²SCAN+U single point (72 atoms, 49 k-points, spin-polarised): 2.4 min on 16 vCPUs (AMD EPYC).", "Together these used 75 vCPU-minutes."]}}